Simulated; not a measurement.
{"formula": "Sc4RuPt3", "space_group": "P4/mmm", "property": "surface energy and work function", "of": {"face": "(1 0 4)", "termination": "Sc4RuPt3, with Sc4RuPt3 at 2.30 Å beneath it as cut"}, "method": {"name": "r²SCAN on a slab", "program": "dft", "known_error": "In our r²SCAN tests, work functions were 0.2 eV too low on average and up to 0.7 (37 faces of 16 crystals), and five elements' mean surface energies within 21% of measurement; compounds' are untested."}, "notes": ["The surface stress is rough: in our test on one face of a metal, it went from 0.8 to 1.9 N/m with the mesh and the thickness.", "The cut breaks 19.9 Sc–Pt (2.82 to 2.86 Å), 13.3 Sc–Sc (3.06 to 3.28 Å), 8.3 Pt–Pt (3.24 to 3.28 Å), 6.6 Sc–Ru (2.78 Å) and 3.3 Ru–Pt (3.20 Å) bonds per nm², for the two new faces together.", "The slab is bare and stoichiometric. A learned potential (PET-OMat) chose its cut and starting positions, from which r²SCAN relaxed it. A reconstruction may have been missed, and no other thickness was tried.", "The values leave out spin–orbit coupling."], "structure": {"cell": {"a": 3.278, "c": 12.878}, "sites": [["Sc", "2g", 0, 0, 0.1186], ["Sc", "2g", 0, 0, 0.3731], ["Ru", "1c", 0.5, 0.5, 0], ["Pt", "1d", 0.5, 0.5, 0.5], ["Pt", "2h", 0.5, 0.5, 0.2486]], "relaxed_in": "r²SCAN", "starting_structure": "a calculated one from the Alexandria database", "slab": {"atoms": 40, "thickness_A": 11.5, "surface_cell": {"a": 3.28, "b": 18.38, "gamma": 90.0}}}, "values": {"surface_energy_J_per_m2": 1.51, "work_function_eV": 3.91, "tensile_surface_stress_averaged_over_directions_N_per_m": 2.4, "outer_atoms_move_out_from_slab_middle_A": {"Sc": 0.03, "Pt": -0.19, "Ru": -0.17}}, "ground_state": {"method": "r²SCAN", "program": "dft", "energy_above_hull_meV_per_atom": 16, "magnetic_order": "none"}, "run_times": {"this_property": ["The learned potential PET-OMat, first guess at the structure, which DFT may not use (8 atoms): 8 s on 4 vCPUs (AMD EPYC).", "The learned potential PET-OMat, screening and relaxations of candidate slabs, 3 runs (at most 112 atoms): from 24 s (1 face) to 3.7 min (15 faces) on 16 vCPUs, summing to 4.6 min.", "r²SCAN relaxation in a fixed cell, 4 runs (cell with vacuum): from 24 s (16 atoms, 64 k-points, 4 steps) to 96 s (40 atoms, 22 k-points, 5 steps) on 16 vCPUs (Intel Xeon), summing to 4.8 min.", "r²SCAN relaxation in a fixed cell (8 atoms, 121 k-points, cell with vacuum, 4 steps): 27 s on 4 vCPUs (Intel Xeon).", "r²SCAN single point, 5 runs: from 29 s (16 atoms, 864 k-points) to 91 s (32 atoms, 85 k-points, cell with vacuum) on 16 vCPUs (Intel Xeon), summing to 5.8 min.", "r²SCAN single point, 4 runs: from 58 s (16 atoms, 144 k-points, cell with vacuum) to 3.4 min (8 atoms, 1,700 k-points) on 4 vCPUs (Intel Xeon), summing to 9.0 min.", "Together these used 4.7 vCPU-hours.", "These runs were for 5 cuts of its faces together."]}}